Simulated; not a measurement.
{"formula": "Zr3C2N", "space_group": "I4/mmm", "property": "orbital make-up of the electronic states", "method": {"name": "r²SCAN, with Löwdin's projections of the states", "program": "our DFT code", "known_error": "In our tests on 61 crystals, our DFT code and VASP agreed within 0.05 eV on a centre and 1 point on a share nine times in ten, but another choice of orbitals often changes a share by 10 to 60% of itself, and typically moves a centre by 0.1 eV, or by 0.3 for an early metal's d and 0.7 for a metal's p."}, "notes": ["Our DFT code projects the states on free atoms' orbitals, made orthogonal by Löwdin's method, and our own script averages over energy, so counts and shares are approximate.", "A shell's centre is the mean energy of the middle 80% of its filled states, over all its element's atoms, and its marks are the means around their 10% and 90% points. Its count includes its share of the bonds, so a formally empty shell has one too.", "What a shell has below the lowest energy that is counted, as in the 2s bands of N, O and F, is left out, so its count can be short.", "Energies are from the Fermi level, and states are counted down to −12 eV. A shell may have gaps between its marks, so its centre is a mean and needn't be a level. Weight in a distant band can pull a mark far out, and the centre too.", "Densities of states are of both spins, and are converged to about 5%, except beside narrow peaks and in dips. Those at the Fermi level are averaged over about 0.1 eV, so beside a steep edge they take in its tail.", "The rest of the states lies in shells that aren't named, such as most elements' outer s, or in no orbital, as between the atoms. Most metals' empty p shells aren't projected on, so their neighbours' counts and shares take in part of that weight."], "values": {"filled_shells": {"Zr 4d": {"electrons_per_atom": 2.6, "centre_eV": -3.79, "lower_mark_eV": -8.6, "upper_mark_eV": -1.5}, "C 2p": {"electrons_per_atom": 3.3, "centre_eV": -3.13, "lower_mark_eV": -4.7, "upper_mark_eV": -1.5}, "N 2p": {"electrons_per_atom": 4.2, "centre_eV": -4.72, "lower_mark_eV": -5.9, "upper_mark_eV": -3.2}}, "states_at_the_fermi_level_per_eV_per_atom": 0.2, "mean_states_per_eV_per_atom_in_ranges_from_the_fermi_level": {"−1.5 to 0 eV": 0.15, "−0.3 to 0 eV": 0.2, "0 to 0.3 eV": 0.22, "0 to 1.5 eV": 0.28}, "shares_at_the_fermi_level_percent": {"Zr 4d": 66, "C 2p": 22, "N 2p": 8, "the rest": 4}, "states_at_the_fermi_level_per_eV_per_atom_of_its_element": {"Zr 4d": 0.27, "C 2p": 0.13, "N 2p": 0.1}}, "structure": {"cell": {"a": 3.302, "c": 14.016}, "sites": [["Zr", "2a", 0, 0, 0], ["Zr", "4e", 0, 0, 0.3332], ["C", "4e", 0, 0, 0.1651], ["N", "2b", 0, 0, 0.5]], "relaxed_in": "r²SCAN", "starting_structure": "a calculated one from the Alexandria database"}, "ground_state": {"method": "r²SCAN", "program": "our DFT code", "energy_above_hull_meV_per_atom": 13, "magnetic_order": "none"}, "notes_on_the_results": {"notes": ["Within 1.5 eV of the Fermi level the density of states, per eV and atom and averaged over about 0.1 eV, is highest (0.38) at the upper end of that range. Within 1.5 eV of the Fermi level it is lowest (0.10) at −1.15 eV.", "The remaining notes are on the crystal's structure and ground state.", "The crystal lies 13 meV per atom above another structure of this formula, one from OQMD in space group C2/c."]}, "run_times": {"this_property": ["Our DFT code, r²SCAN single point with density of states (6 atoms, 11×11×11 k-mesh, 20×20×20 k-mesh for the density of states): 12 s on 16 vCPUs (AMD EPYC)."]}}